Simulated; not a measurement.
{"formula": "MgMn2(PO4)2F2", "space_group": "P1", "property": "electric field gradients and quadrupole couplings", "method": {"name": "r²SCAN+U (U = 1.7 eV on Mn)", "program": "dft", "known_error": "In our tests on 74 crystals, none a known magnet or with a U, 83 quadrupole couplings lay typically 10% from the measured ones, but small ones can be far off, and in four salts with nearly degenerate d orbitals Fe's Mössbauer splittings were mostly 1.6 to 3 times too large."}, "notes": ["The gradients are for atoms at rest. Vzz is the tensor's principal value of largest size. A coupling is the size of eQVzz/h, for the isotope's tabulated quadrupole moment Q (Stone, IAEA, INDC(NDS)-0833, 2021). A site's number counts its element's sites in the structure's order.", "The gradients are those of the magnetic state, whose order, uneven filling of the orbitals or slight distortion can give a site a gradient or an asymmetry that the structure's symmetry forbids. Where it makes a site's atoms differ, the largest is given. An NQR line leaves out the hyperfine field of that order, which would split it.", "The remaining notes are on the crystal's structure and ground state.", "In our tests on oxides, the gap in r²SCAN with a U missed measured ones by 0.5 eV on average, and was about as often too wide as too narrow.", "r²SCAN+U can choose the wrong magnetic order, or give one to a crystal that really has none."], "caution": "Some of these results are doubtful; see the notes after them.", "structure": {"cell": {"a": 5.187, "b": 5.238, "c": 7.266, "alpha": 102, "beta": 109.03, "gamma": 103.29}, "sites": [["Mg", "1a", 0, 0, 0], ["Mn", "1a", -0.0373, 0.629, 0.3143], ["Mn", "1a", 0.4442, 0.1099, 0.7936], ["P", "1a", 0.3632, 0.6682, 0.0464], ["P", "1a", 0.5581, 0.5615, 0.5732], ["O", "1a", 0.2233, 0.7848, 0.1916], ["O", "1a", 0.2304, 0.4784, 0.4582], ["O", "1a", 0.2622, 0.8113, 0.8806], ["O", "1a", 0.2528, 0.3545, 0.9698], ["O", "1a", 0.6285, 0.3956, 0.7243], ["O", "1a", 0.6895, 0.8637, 0.7104], ["O", "1a", 0.6863, 0.4922, 0.4149], ["O", "1a", 0.6963, 0.7721, 0.138], ["F", "1a", 0.1296, -0.0078, 0.5508], ["F", "1a", 0.7771, 0.2421, 0.0549]], "relaxed_in": "r²SCAN+U (U = 1.7 eV on Mn)", "starting_structure": "a calculated one from the Materials Project"}, "values": {"sites": {"Mg": {"Vzz_1e21_V_per_m2": -1.32, "asymmetry": 0.43, "isotope": "25Mg", "quadrupole_coupling_size_MHz": 6.34, "highest_NQR_line_MHz": 1.84}, "Mn1": {"Vzz_1e21_V_per_m2": -2.96, "asymmetry": 0.46, "Vzz_axis": "towards a neighbouring F", "isotope": "55Mn", "quadrupole_coupling_size_MHz": 23.6, "highest_NQR_line_MHz": 6.82}, "Mn2": {"Vzz_1e21_V_per_m2": -5.58, "asymmetry": 0.17, "Vzz_axis": "at 89° to its shortest bond (to F)", "isotope": "55Mn", "quadrupole_coupling_size_MHz": 44.5, "highest_NQR_line_MHz": 13.3}, "P1": {"Vzz_1e21_V_per_m2": 2.46, "asymmetry": 0.67}, "P2": {"Vzz_1e21_V_per_m2": -0.94, "asymmetry": 0.64}, "O1": {"Vzz_1e21_V_per_m2": 9.71, "asymmetry": 0.43, "isotope": "17O", "quadrupole_coupling_size_MHz": 6.01, "highest_NQR_line_MHz": 1.74}, "O2": {"Vzz_1e21_V_per_m2": 10.7, "asymmetry": 0.38, "isotope": "17O", "quadrupole_coupling_size_MHz": 6.61, "highest_NQR_line_MHz": 1.93}, "O3": {"Vzz_1e21_V_per_m2": 10.2, "asymmetry": 0.3, "isotope": "17O", "quadrupole_coupling_size_MHz": 6.31, "highest_NQR_line_MHz": 1.86}, "O4": {"Vzz_1e21_V_per_m2": 9.76, "asymmetry": 0.39, "isotope": "17O", "quadrupole_coupling_size_MHz": 6.04, "highest_NQR_line_MHz": 1.76}, "O5": {"Vzz_1e21_V_per_m2": 10.5, "asymmetry": 0.49, "isotope": "17O", "quadrupole_coupling_size_MHz": 6.48, "highest_NQR_line_MHz": 1.86}, "O6": {"Vzz_1e21_V_per_m2": 9.22, "asymmetry": 0.42, "isotope": "17O", "quadrupole_coupling_size_MHz": 5.71, "highest_NQR_line_MHz": 1.66}, "O7": {"Vzz_1e21_V_per_m2": 11.0, "asymmetry": 0.33, "isotope": "17O", "quadrupole_coupling_size_MHz": 6.79, "highest_NQR_line_MHz": 2.0}, "O8": {"Vzz_1e21_V_per_m2": 9.87, "asymmetry": 0.57, "isotope": "17O", "quadrupole_coupling_size_MHz": 6.11, "highest_NQR_line_MHz": 1.74}, "F1": {"Vzz_1e21_V_per_m2": 12.1, "asymmetry": 0.33}, "F2": {"Vzz_1e21_V_per_m2": -8.24, "asymmetry": 0.98}}}, "ground_state": {"method": "r²SCAN+U", "program": "dft", "energy_above_hull_meV_per_atom": 67, "magnetic_order": "ferromagnetic", "kind_of_order_is_decided_in_this_method": false}, "notes_on_the_results": {"notes": ["By Löwdin's projections, Mn1's d orbitals hold 4.93 electrons, and dxy + dx²−y² − (dxz + dyz)/2 − dz² is −0.42, with z along the axis of Vzz; Mn2's d orbitals hold 4.93 electrons, and dxy + dx²−y² − (dxz + dyz)/2 − dz² is −0.48, with z along the axis of Vzz. These counts move charge from anions to cations, so they compare only between sites with like neighbours, and to about 0.03 electron. A positive imbalance makes Vzz more positive, but uneven p orbitals, which aren't counted, often outweigh it.", "Where the asymmetry is near 1, Vzz's sign and axis say little.", "The remaining notes are on the crystal's structure and ground state.", "The crystal's relaxation moved far from the starting structure.", "Another structure of this formula, one from the Materials Project in space group P-1, lies 11 meV per atom below the crystal.", "The magnetic order is undecided, since the lowest states are too close to rank with confidence.", "The gap depends on the order: in r²SCAN+U and on the same k-points, another state, with opposed spins and no net moment, has a gap that is 0.31 eV wider.", "The electrons with a U may settle in several states, and this is the lowest that a search found in this cell."]}, "run_times": {"this_property": ["r²SCAN+U single point with electric field gradients (15 atoms, 270 k-points, spin-polarised): 50 s on 16 vCPUs (AMD EPYC).", "r²SCAN+U single point (15 atoms, 270 k-points, spin-polarised): 67 s on 16 vCPUs (AMD EPYC).", "Together these used 31 vCPU-minutes."]}}